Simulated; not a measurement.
{"material": "amorphous SiO₂/largely crystalline HfO₂ with an oxide layer of 75% Ag and 25% C", "family": "dipole layers between amorphous silica and largely crystalline hafnia", "design": {"dopant": "C", "codopant": "Ag", "share": 75}, "added_cations_1e14_per_cm2": {"Ag": 5.44, "C": 1.81}, "method": "Learned potentials made this structure. NEP89 quenched the two films, and PET-MAD relaxed them, and then, with every mass set to 25 u, melted the middle of the stack at 5000 K, held it at 3200 K for 4.5 ps, cooled it to 1400 K in 9 ps and then to 100 K, and relaxed it. r²SCAN at 500 eV (PAW, Γ point, dipole correction) then relaxed it for up to 12 steps, towards 0.12 eV/Å. Atoms tagged 0 stayed where the potentials put them, and those tagged 2 moved as one body. The undoped stacks' and crystalline oxides' values were calculated beforehand in the DFT code, with the same PAW files. A threshold shift is the vacuum step of a blank, which is the same stack with a layer of HfO₂, less this stack's. In trials with C alone, no chain of bonds joined the silica to the hafnia in 12 of 16 cells. The shift of such a cell is that of two separate faces with the oxide between them, and not of a bonded gate stack. About half of the carbon was free CO₂.", "check_against_measurements": "This method missed its check: for six elements, differences between mean shifts were 0.32 V off, where 0.25 was allowed and predicting no change gives 0.44. That supports a large change's direction, and not its size. The other quantities are unchecked. No measured shift was compared for Ag. No measured shift was compared for C.", "limits": "There is no silicon channel, gate metal or fixed charge, and the layer was put at the interface by hand. The potentials have no explicit long-range electrostatics. PET-MAD's energies favour large dipoles more than r²SCAN's do, so it probably exaggerates differences between layers. The slab's free faces can set its gap. The melt's height is fixed by an assumed volume for each oxide, which the added thickness mostly repeats.", "note": "This is one small glass. Its step scatters from glass to glass by 0.6 to 1.2 V, depending on the layer, so only the mean of many is a prediction. A state's shares are as the DFT code divides it among the atoms, and another division would give other shares.", "zero_of_the_shifts": "The blank only adds HfO₂ to HfO₂, which should shift nothing, yet its vacuum step lies 0.26 ± 0.05 V from that of the stack with no layer, for an unknown cause. So the zero of these shifts is unsure by about that much, and those from the blank were mostly more negative than the measured ones.", "threshold_shift_of_all_cells_V": {"mean": -0.906, "standard_error": 0.093, "cells": 125, "mean_from_the_stack_with_no_layer": -0.631}, "r2SCAN": {"vacuum_step_hafnia_less_silica_eV": 0.279, "slab_gap_eV": 2.645, "highest_filled_state_shares": {"O": 0.48, "Si": 0.01, "Hf": 0.02, "C": 0.01, "Ag": 0.49}, "lowest_empty_state_shares": {"O": 0.4, "Si": 0.03, "Hf": 0.04, "C": 0.0, "Ag": 0.52}, "threshold_shift_V": -1.701, "largest_force_left_eV_per_angstrom": 0.07, "dopants": {"Ag": {"effective_coordination_number": 3.31, "oxygen_bond_angstrom": 2.34, "share_of_its_oxygens_on_Si": 0.44, "share_of_its_oxygens_on_Hf": 0.78}, "C": {"effective_coordination_number": 2.46, "oxygen_bond_angstrom": 1.221, "share_of_its_oxygens_on_Si": 0.0, "share_of_its_oxygens_on_Hf": 0.4}}, "Si_O_Si_bridges": 45, "oxygens_on_one_Si": 6, "O_O_bonds": 0}, "structure_from_the_learned_potentials": {"cell_angstrom": [10.5, 10.5, 29.0], "elements": "O O Si O O O O O O Si Si O Si Si Si O O O Si O O O Si O O O Si Si O O Si O O O Si O Si O O Si O O O O O Si O Si O Si Si O O Si Si Si O O O O O Si O O O O Si Si O O O O Hf Hf O Hf O O Hf O Hf O O Hf Hf O Hf O Hf O O O O O O Hf O O O O O Hf O Hf O O Hf Hf O O Hf O O O O O O O O O Hf O O O O Hf O O Hf Hf Hf O O Hf O Hf Hf O O O O O Hf O C O Ag Ag Ag Ag O O O Ag Ag O C O O", "tags": "100001000111110101000100000111101001000111011101100111001001000100101010111212121111222121222211111122111121212122212122121122121111222222221122111111111111111", "positions_angstrom": [[5.299, 4.346, 10.266], [2.27, 1.735, 8.433], [4.449, 5.534, 6.235], [8.019, 7.15, 5.242], [8.524, 3.012, 6.467], [9.759, 5.611, 10.271], [5.318, 6.712, 5.494], [0.569, 9.319, 8.682], [6.514, 10.289, 7.733], [2.948, 0.781, 9.568], [2.175, 8.021, 11.821], [5.809, 8.847, 9.827], [0.1, 2.96, 12.94], [1.758, 0.393, 12.291], [6.81, 8.898, 8.55], [9.645, 2.851, 14.208], [5.598, 1.404, 5.87], [8.335, 9.006, 9.173], [6.651, 0.181, 6.134], [6.735, 7.722, 7.44], [9.37, 0.597, 7.886], [3.178, 0.504, 13.048], [8.494, 4.187, 7.58], [1.124, 5.967, 8.358], [9.398, 8.479, 6.933], [2.342, 7.92, 7.211], [1.857, 1.486, 6.845], [10.131, 3.942, 10.13], [4.403, 0.676, 10.31], [2.18, 6.876, 12.973], [5.703, 2.88, 14.461], [7.057, 4.287, 8.28], [3.539, 4.844, 12.2], [2.818, 5.676, 6.141], [5.484, 4.293, 8.624], [1.134, 4.234, 13.038], [4.62, 2.615, 6.367], [8.17, 0.663, 5.698], [8.886, 5.684, 7.163], [4.82, 9.651, 10.841], [1.313, 9.31, 12.34], [6.004, 5.947, 12.331], [1.88, 10.378, 6.613], [3.601, 8.622, 11.294], [9.778, 3.123, 11.468], [0.882, 5.913, 9.917], [4.791, 5.529, 7.83], [2.395, 5.244, 13.289], [5.535, 10.042, 12.255], [1.972, 9.331, 7.846], [1.638, 6.504, 6.891], [4.75, 3.522, 15.598], [0.808, 1.495, 12.926], [5.13, 4.647, 11.911], [9.27, 1.555, 6.563], [6.573, 7.714, 5.82], [1.456, 7.232, 10.591], [0.367, 1.914, 6.286], [4.869, 4.063, 5.635], [7.208, 2.97, 15.055], [4.868, 2.918, 7.969], [9.285, 6.987, 6.281], [3.149, 9.836, 8.838], [5.56, 3.403, 12.912], [9.59, 3.572, 8.608], [6.321, 9.27, 5.348], [4.633, 0.036, 13.527], [9.541, 9.507, 8.189], [1.852, 0.814, 10.736], [3.066, 2.214, 6.048], [1.239, 4.328, 10.203], [0.346, 6.641, 5.89], [4.865, 6.585, 19.408], [8.317, 1.009, 18.914], [9.907, 6.168, 20.159], [3.13, 0.759, 22.22], [7.718, 2.984, 19.11], [8.379, 9.85, 21.742], [8.516, 4.797, 19.562], [6.628, 7.445, 23.755], [6.173, 10.157, 15.941], [3.059, 5.904, 20.106], [8.88, 9.447, 18.229], [5.001, 9.987, 19.419], [10.129, 6.006, 22.232], [3.125, 4.632, 23.705], [8.382, 3.342, 23.328], [2.385, 2.954, 17.642], [4.88, 8.593, 23.326], [6.586, 5.728, 20.119], [1.38, 7.122, 21.939], [4.878, 1.877, 21.935], [4.88, 7.124, 21.937], [3.127, 9.883, 23.688], [7.408, 0.924, 17.06], [7.754, 7.767, 17.771], [9.71, 1.908, 17.431], [8.098, 5.83, 17.913], [4.656, 9.38, 14.655], [1.785, 5.653, 17.429], [10.128, 7.444, 23.754], [3.129, 6.006, 22.232], [3.644, 8.396, 19.49], [1.209, 5.871, 19.249], [4.963, 10.407, 17.543], [0.933, 7.933, 18.794], [6.628, 6.009, 22.229], [0.124, 9.34, 17.108], [10.133, 2.192, 23.748], [1.352, 0.037, 18.2], [8.379, 8.596, 23.326], [10.099, 1.089, 19.975], [8.384, 4.601, 21.749], [1.383, 1.876, 21.93], [1.375, 9.848, 21.741], [6.623, 0.593, 20.008], [6.632, 9.888, 23.698], [4.638, 5.497, 17.794], [4.885, 9.849, 21.742], [10.134, 4.634, 23.706], [0.767, 2.201, 18.554], [3.129, 2.189, 23.755], [6.169, 8.188, 18.986], [2.835, 5.248, 14.831], [4.875, 4.598, 21.749], [4.879, 3.342, 23.33], [6.704, 8.21, 16.175], [6.63, 4.635, 23.7], [1.918, 9.39, 19.744], [3.226, 4.492, 16.706], [8.814, 1.41, 15.488], [3.263, 0.462, 20.08], [8.378, 7.125, 21.937], [10.131, 0.757, 22.222], [6.629, 2.195, 23.751], [1.38, 8.592, 23.326], [6.629, 0.759, 22.223], [3.132, 7.442, 23.758], [10.129, 9.886, 23.697], [8.381, 1.876, 21.935], [0.043, 4.015, 19.098], [5.291, 1.256, 14.41], [1.382, 3.341, 23.328], [1.38, 4.597, 21.746], [10.44, 7.131, 15.691], [8.779, 0.042, 11.834], [7.889, 6.036, 11.338], [3.264, 7.683, 15.159], [5.584, 3.203, 20.032], [6.319, 7.042, 14.257], [8.175, 8.414, 12.53], [7.657, 0.08, 14.66], [1.004, 7.879, 15.776], [8.487, 4.825, 15.249], [6.353, 3.455, 17.343], [9.466, 7.635, 16.441], [8.467, 9.493, 12.203], [10.259, 0.028, 15.655], [10.29, 6.125, 15.002]]}, "structure_after_r2SCAN": {"cell_angstrom": [10.5, 10.5, 29.0], "elements": "O O Si O O O O O O Si Si O Si Si Si O O O Si O O O Si O O O Si Si O O Si O O O Si O Si O O Si O O O O O Si O Si O Si Si O O Si Si Si O O O O O Si O O O O Si Si O O O O Hf Hf O Hf O O Hf O Hf O O Hf Hf O Hf O Hf O O O O O O Hf O O O O O Hf O Hf O O Hf Hf O O Hf O O O O O O O O O Hf O O O O Hf O O Hf Hf Hf O O Hf O Hf Hf O O O O O Hf O C O Ag Ag Ag Ag O O O Ag Ag O C O O", "tags": "100001000111110101000100000111101001000111011101100111001001000100101010111212121111222121222211111122111121212122212122121122121111222222221122111111111111111", "positions_angstrom": [[5.334, 4.359, 10.231], [2.27, 1.735, 8.433], [4.449, 5.534, 6.235], [8.019, 7.15, 5.242], [8.524, 3.012, 6.467], [9.82, 5.597, 10.297], [5.318, 6.712, 5.494], [0.569, 9.319, 8.682], [6.514, 10.289, 7.733], [2.97, 0.787, 9.558], [2.208, 8.05, 11.786], [5.792, 8.821, 9.792], [0.213, 3.004, 12.879], [1.798, 0.395, 12.277], [6.81, 8.898, 8.55], [9.794, 2.978, 14.164], [5.598, 1.404, 5.87], [8.334, 9.009, 9.166], [6.651, 0.181, 6.134], [6.735, 7.722, 7.44], [9.37, 0.597, 7.886], [3.233, 0.465, 12.999], [8.494, 4.187, 7.58], [1.124, 5.967, 8.358], [9.398, 8.479, 6.933], [2.342, 7.92, 7.211], [1.857, 1.486, 6.845], [10.184, 3.934, 10.106], [4.441, 0.695, 10.252], [2.256, 6.908, 12.915], [5.805, 2.853, 14.308], [7.057, 4.287, 8.28], [3.6, 4.91, 12.068], [2.818, 5.676, 6.141], [5.484, 4.293, 8.624], [1.233, 4.275, 12.9], [4.62, 2.615, 6.367], [8.17, 0.663, 5.698], [8.886, 5.684, 7.163], [4.844, 9.671, 10.803], [1.32, 9.324, 12.289], [6.081, 5.918, 12.318], [1.88, 10.378, 6.613], [3.624, 8.66, 11.262], [9.852, 3.095, 11.428], [0.931, 5.906, 9.921], [4.791, 5.529, 7.83], [2.48, 5.285, 13.182], [5.604, 10.061, 12.175], [1.972, 9.331, 7.846], [1.638, 6.504, 6.891], [4.907, 3.553, 15.442], [0.894, 1.531, 12.916], [5.183, 4.651, 11.859], [9.27, 1.555, 6.563], [6.573, 7.714, 5.82], [1.508, 7.24, 10.552], [0.367, 1.914, 6.286], [4.869, 4.063, 5.635], [7.335, 2.973, 14.795], [4.868, 2.918, 7.969], [9.285, 6.987, 6.281], [3.149, 9.836, 8.838], [5.57, 3.35, 12.766], [9.59, 3.572, 8.608], [6.321, 9.27, 5.348], [4.698, 0.014, 13.458], [9.541, 9.507, 8.189], [1.885, 0.83, 10.724], [3.066, 2.214, 6.048], [1.293, 4.311, 10.139], [0.346, 6.641, 5.89], [5.026, 6.708, 19.135], [8.489, 1.041, 18.666], [10.04, 6.272, 19.811], [3.289, 0.855, 21.889], [7.921, 3.017, 18.835], [8.539, 9.946, 21.41], [8.699, 4.826, 19.263], [6.788, 7.541, 23.423], [6.345, 10.164, 15.75], [3.223, 5.989, 19.785], [9.052, 9.471, 17.957], [5.143, 10.082, 19.134], [10.288, 6.102, 21.9], [3.285, 4.728, 23.374], [8.542, 3.438, 22.996], [2.604, 2.993, 17.498], [5.04, 8.689, 22.994], [6.77, 5.844, 19.782], [1.54, 7.218, 21.608], [5.037, 1.973, 21.603], [5.039, 7.22, 21.605], [3.287, 9.978, 23.357], [7.574, 0.951, 16.831], [7.94, 7.769, 17.584], [9.893, 1.947, 17.175], [8.246, 5.809, 17.581], [4.765, 9.334, 14.543], [1.926, 5.676, 17.155], [10.287, 7.54, 23.423], [3.289, 6.101, 21.9], [3.792, 8.487, 19.18], [1.362, 5.924, 18.968], [5.092, 10.516, 17.271], [1.113, 7.989, 18.481], [6.788, 6.105, 21.897], [0.283, 9.347, 16.817], [10.293, 2.288, 23.416], [1.493, 0.082, 17.865], [8.539, 8.692, 22.995], [10.294, 1.12, 19.695], [8.544, 4.697, 21.417], [1.543, 1.972, 21.598], [1.534, 9.944, 21.41], [6.763, 0.69, 19.702], [6.791, 9.984, 23.366], [4.818, 5.656, 17.492], [5.044, 9.945, 21.411], [10.294, 4.73, 23.374], [0.939, 2.236, 18.315], [3.289, 2.285, 23.423], [6.334, 8.304, 18.726], [2.982, 5.237, 14.688], [5.034, 4.694, 21.417], [5.038, 3.437, 22.998], [6.877, 8.215, 15.998], [6.789, 4.731, 23.368], [2.063, 9.473, 19.43], [3.412, 4.517, 16.549], [8.943, 1.434, 15.294], [3.387, 0.553, 19.755], [8.537, 7.221, 21.606], [10.291, 0.853, 21.89], [6.789, 2.291, 23.419], [1.539, 8.688, 22.994], [6.789, 0.855, 21.891], [3.291, 7.538, 23.426], [10.288, 9.982, 23.365], [8.54, 1.972, 21.603], [0.204, 4.064, 18.826], [5.365, 1.242, 14.307], [1.542, 3.437, 22.996], [1.539, 4.693, 21.415], [10.54, 7.182, 15.358], [8.939, 0.04, 11.775], [8.038, 6.017, 11.51], [3.481, 7.574, 15.146], [5.676, 3.295, 19.64], [6.416, 6.948, 14.241], [8.43, 8.422, 12.577], [7.766, 0.124, 14.419], [1.119, 7.907, 15.442], [8.535, 4.931, 14.89], [6.643, 3.759, 17.065], [9.604, 7.628, 16.18], [8.666, 9.506, 12.215], [10.358, 0.028, 15.37], [10.348, 6.232, 14.594]]}, "run_times": ["melt and quench of 2 cells with the learned potential PET-MAD, 64 runs (159 atoms): 2,135 to 7,452 s each on 4 vCPUs (AMD EPYC, Intel Xeon).", "r²SCAN relaxation, 126 runs (159 atoms): 114 to 886 s each on 16 vCPUs (AMD EPYC, Intel Xeon).", "HSE06 single point, 4 runs (159 atoms): 567 to 666 s each on 16 vCPUs (AMD EPYC, Intel Xeon)."]}